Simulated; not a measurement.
{"property": "adsorption energy", "adsorbate": "CH3F", "adsorbate_name": "fluoromethane", "adsorbate_formula": "CH3F", "surface": "bare Cu(111)", "series": ["Adsorption of the fluoromethanes on bare Cu(111), changing the number of F", "Adsorption of compounds of C on bare Cu(111), changing the ligands", "Adsorption of CH3F on the close-packed faces of bare metals, changing the metal", "Adsorption of CH3F on the metals, nitrides and oxides that meet in selective deposition, changing the surface"], "definition": "The energy of the slab with one adsorbate, less those of the relaxed clean slab and the free adsorbate, so that a negative one means binding. It has no zero-point, thermal or spin–orbit term.", "method": "Plane-wave PAW DFT, with a dipole correction and Gaussian smearing of 0.2 eV, extrapolated to none. r²SCAN+rVV10 relaxed the slabs at a cutoff of 570 eV with a shifted 2×2 mesh, and their energies are single points with a shifted 4×4 mesh. rev-vdW-DF2 and vdW-DF2 each relaxed the lowest structure and its references again, with no search of its own (so a looser form may be lower in it) and with the slab scaled to its own lattice, at 510 eV (570 for vdW-DF2). The free adsorbate is in a box, at Γ with 0.01 eV of smearing. The DFT code's cutoffs are the middle of a smooth edge, and its single points have its search for lower electronic states. The slab's runs have no spin.", "slab": "The slab was cut from the bulk crystal, with 4 atomic layers. The lowest 2 are held at the bulk's places. Its cell has 64 Cu, and one adsorbate on one side, which is 1.14 per nm².", "search": "The learned potential PET-MAD with D3 and another learned potential proposed poses from 208 starts and 48 further moves. DFT took a few steps in 10 trials, and went on to relax 4. The search was for the whole molecule, and didn't look for its reactions, whose products may lie much lower. Starts were put in contact, so a barrier may lie between the gas and a structure here.", "known_errors": "Against 16 measured energies of NH₃ and small organic molecules on Cu, Ag, Au and Pt, r²SCAN+rVV10 failed our check. It missed them by 0.22 eV on average (31% of their mean), always binding too strongly, and changes between like cases by 0.22 eV (42%). The other methods' errors in the energies were 11% in rev-vdW-DF2, 34% in vdW-DF2 and 55% in RPBE (4 cases). None of those adsorbates had F. Against the RPA on its own structures, on Cu, Ru, Mo and TiN, r²SCAN+rVV10 bound molecules more strongly by 0.42 eV on average (44%, in 38 cases), and atoms and radicals by 0.45 eV (12%, in 17). rev-vdW-DF2 did so by 21% and 13%. In 70 random cases, two searches that were at least as thorough as this one differed by over 0.05 eV in five (by up to 1.2 eV, or about 50%), and in a sixth only one of them found a minimum with the molecule whole. So a lower structure is missed in a few per cent or more. In 25 cases, 1.3 to 2 times the area moved the energy by 0.02 eV on average (1%), and 0.19 at most. On ten metallic faces two more held layers moved CO's and O's energies by 0.06 eV on average (2%), and by 0.13 at most.", "adsorption_energy_eV": {"r²SCAN+rVV10": -0.28, "rev-vdW-DF2": -0.19, "vdW-DF2": -0.2}, "agreement": "The 3 functionals agree on the sign. They span 0.09 eV, or 32% of r²SCAN+rVV10's value.", "in_r²SCAN+rVV10": {"geometry": {"about": "A bond here is a distance within 0.4 Å of the sum of two covalent radii, or 0.3 Å with H, and a partial one within about 0.7 Å.", "binding": "Its F is near enough to the surface's Cu for a long or partial bond.", "bonds_to_the_surface": {"adsorbate F (which had bonds to 1 C) to surface Cu": {"ang": [2.46], "bond_index_ICOBI": [0.04]}}, "height_of_its_lowest_F_over_the_outermost_Cu_ang": 2.5, "its_most_changed_bonds_free_and_adsorbed_ang": {"C–F": [[1.386, 1.404]], "C–H": [[1.091, 1.089], [1.09, 1.091], [1.09, 1.091]]}, "largest_move_in_the_slab_but_for_H_ang": {"Cu": 0.04}, "shortest_distance_to_its_periodic_images_ang": 8.09}, "parts_of_the_energy_eV": {"straining_the_slab": 0.01, "straining_the_adsorbate": 0.0, "joining_the_two_in_those_shapes": -0.29}, "rVV10's_term_within_the_whole_eV": -0.16, "bader_charges_e": {"net_on_the_adsorbate's_atoms": -0.04, "at_its_closest_bonds_before_and_after": {"adsorbate F (which had bonds to 1 C)": [-0.67, -0.69], "surface Cu": [-0.03, 0.09]}}, "dipole_of_the_free_adsorbate_debye": 1.76, "work_function_clean_and_covered_eV": [4.93, 4.31], "d_band_centre_of_the_clean_site_from_the_fermi_level_eV": {"Cu": -2.61}, "vibrations": {"about": "Harmonic and unscaled. The slab is fixed. Modes against the surface are rough, and those under 100 cm⁻¹ aren't listed.", "free_per_cm": [3110, 3108, 3020, 1490, 1489, 1478, 1195, 1195, 1053], "adsorbed_per_cm": [3130, 3105, 3014, 1474, 1472, 1460, 1181, 1180, 989, 122], "change_of_zero_point_energy_on_adsorption_eV": 0.02}, "structure": {"about": "In Å, from the slab's nearest atom, with z along the outward normal.", "cell_ang": [[10.07, 0.0, 0.0], [-5.035, 8.721, 0.0], [0.0, 0.0, 23.0]], "adsorbate": ["C 1.06 -0.51 3.15", "H 0.87 -0.39 4.22", "H 1.95 0.03 2.84", "H 1.15 -1.57 2.89", "F -0.04 0.01 2.46"], "nearest_atoms_of_the_slab": ["Cu 0.00 0.00 0.00", "Cu 2.53 0.00 -0.05", "Cu 1.27 -2.19 -0.05", "Cu -2.53 0.00 -0.04", "Cu -1.26 2.19 -0.04", "Cu -1.26 -2.19 -0.04", "Cu 1.26 2.19 -0.04", "Cu 3.78 -2.18 -0.04", "Cu 3.78 2.18 -0.04", "Cu 0.00 -4.36 -0.04"]}}, "as_the_other_functionals_relaxed_it": {"rev-vdW-DF2": {"lattice_longer_by_percent": 1.3, "binding": "No atom of it is within bonding distance of the surface, and it has no ordinary hydrogen bond.", "distance_from_its_F_to_Cu_ang": 2.7}, "vdW-DF2": {"lattice_longer_by_percent": 5.4, "binding": "No atom of it is within bonding distance of the surface, and it has no ordinary hydrogen bond.", "distance_from_its_F_to_Cu_ang": 2.82}}, "orbital_levels_from_the_vacuum_eV": {"about": "An empty level within 1.2 eV of the vacuum is left out.", "r²SCAN+rVV10": {"free_adsorbate": {"highest_filled": -8.42}}}, "runs_below": "They are those on the slab with its adsorbate, and any that ran out of memory. The references' had like inputs, and are left out with their warnings. The first steps were stopped after six on purpose, which the DFT code can call a failure.", "run_times": ["relaxations with a learned potential, and not DFT (69 atoms): 16 s on one shared H100.", "search for poses with the learned potential PET-MAD-S 1.6.0 and D3 (69 atoms): 1,064 s on 16 vCPUs (AMD EPYC).", "r²SCAN+rVV10 first steps from several poses in the DFT code, 3 runs (69 atoms): 329 to 673 s each on 8 vCPUs (AMD EPYC).", "r²SCAN+rVV10 relaxation, 4 runs (69 atoms): 73 to 175 s each on 8 vCPUs (AMD EPYC, Intel Xeon).", "r²SCAN+rVV10 forces at displaced structures, for vibrations, in the DFT code (69 atoms): 1,486 s on 8 vCPUs (AMD EPYC).", "r²SCAN+rVV10 single point, 3 runs (69 atoms): 397 to 947 s each on 8 vCPUs (AMD EPYC).", "rev-vdW-DF2 relaxation (69 atoms): 379 s on 8 vCPUs (Intel Xeon).", "rev-vdW-DF2 single point (69 atoms): 122 s on 8 vCPUs (AMD EPYC).", "vdW-DF2 relaxation (69 atoms): 295 s on 8 vCPUs (AMD EPYC).", "vdW-DF2 single point (69 atoms): 90 s on 16 vCPUs (AMD EPYC)."]}